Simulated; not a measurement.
{"formula": "Ti3WN4", "space_group": "Pm-3m", "property": "core-level shift in X-ray photoemission", "of": {"line": "N 1s", "reference": "TiN, in space group 225"}, "method": {"name": "r²SCAN without spin–orbit coupling, with a core electron lifted to the Fermi level on one atom in a supercell of 64 atoms, and the valence electrons relaxed (ΔSCF). Our own script subtracts the reference crystal's result", "program": "VASP 6.6.1", "known_error": "In our tests on 43 lines of metals it missed the measured shifts by 0.3 eV on average, and Pd's and Pt's in intermetallics were about 0.6 too high."}, "notes": ["The sites of N are numbered as the structure lists them, and a value without a site is the mean over its atoms.", "A positive shift is a higher binding energy than the reference's. The initial-state part is from the level's depth in the ground state, and the screening part is positive where the hole is screened less well than in the reference. Satellites, vibrations and surfaces are left out.", "The level's depth is from the crystal's own cell, and the screening part from two runs of the supercell with the same settings, with the hole and without. There the hole's atom is a species of its own, and the others may have softer PAW files.", "The reference was calculated at its measured structure."], "structure": {"cell": {"a": 4.253}, "sites": [["Ti", "3c", 0, 0.5, 0.5], ["W", "1a", 0, 0, 0], ["N", "1b", 0.5, 0.5, 0.5], ["N", "3d", 0.5, 0, 0]], "relaxed_in": "r²SCAN", "starting_structure": "an ordered model of a disordered alloy, made by putting other elements into a structure from the Materials Project or the Crystallography Open Database and relaxing it with the learned potential PET-OMat"}, "values": {"binding_energy_from_the_fermi_level_eV": 397.57, "binding_energy_shift_eV": 0.4, "initial_state_part_eV": 0.46, "screening_part_eV": -0.06, "binding_energy_from_the_fermi_level_by_site_eV": {"N1": 397.19, "N2": 397.69}, "binding_energy_shift_by_site_eV": {"N1": 0.02, "N2": 0.52}, "initial_state_part_by_site_eV": {"N1": 0.05, "N2": 0.59}, "screening_part_by_site_eV": {"N1": -0.02, "N2": -0.07}, "counted_from": "the Fermi level", "reference_counted_from": "the Fermi level"}, "ground_state": {"method": "r²SCAN", "program": "our DFT code", "energy_above_hull_meV_per_atom": 138, "magnetic_order": "none"}, "run_times": {"this_property": ["VASP, r²SCAN ground state with its core levels, 2 runs: 46 s (2 atoms, 22×22×22 k-mesh) and 89 s (8 atoms, 1,024 k-points) on 16 vCPUs (AMD EPYC).", "VASP, r²SCAN ΔSCF core-level binding energy from a ground state and a core-hole run, 3 runs: from 6.1 min (54 atoms, 4×4×4 k-mesh) to 9.5 min (64 atoms, 54 k-points) on 16 vCPUs (AMD EPYC), summing to 23 min.", "Together these used 6.6 vCPU-hours.", "Its runs, timed or not, include those on its reference."]}}